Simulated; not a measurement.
{"formula": "SrVO3", "space_group": "P2_1/m", "property": "orbital make-up of the electronic states", "method": {"name": "r²SCAN+U (U = 1 eV on V), with Löwdin's projections of the states", "program": "our DFT code", "known_error": "In our tests on eleven compounds of Cr to Ni, VASP's U, which acts on other orbitals than our DFT code's, gave the d states 1 to 9 points more of the valence edge, in one made the lowest empty state another band's, and moved the d states' centre up by up to 0.4 eV and the anion's p down by up to 0.6 in the five where those were compared, while another choice of orbitals often changes a share by 10 to 60% of itself."}, "notes": ["Our DFT code projects the states on free atoms' orbitals, made orthogonal by Löwdin's method, and our own script averages over energy, so counts and shares are approximate.", "A shell's centre is the mean energy of the middle 80% of its filled states, over all its element's atoms, and its marks are the means around their 10% and 90% points. Its count includes its share of the bonds, so a formally empty shell has one too.", "What a shell has below the lowest energy that is counted, as in the 2s bands of N, O and F, is left out, so its count can be short.", "Energies are from the valence-band top, and states are counted down to −12 eV. A shell may have gaps between its marks, so its centre is a mean and needn't be a level. Weight in a distant band can pull a mark far out, and the centre too.", "The U lowers the filled states of the shell that it acts on and raises the empty ones, so these figures depend on its size.", "The shares of the highest filled and the lowest empty state are means over any states that are degenerate with them. Those within 0.3 eV can differ, since a flatter band nearby can outweigh that state.", "The rest of the states lies in shells that aren't named, such as most elements' outer s, or in no orbital, as between the atoms. Most metals' empty p shells aren't projected on, so their neighbours' counts and shares take in part of that weight.", "The empty d shell of Sr is projected on for the shares, and not for the counts.", "The d shell of Sr is wide enough to take in part of the neighbours' states, so its weight in the filled states can be too high.", "The remaining notes are on the crystal's structure and ground state.", "r²SCAN+U can choose the wrong magnetic order, or give one to a crystal that really has none.", "A U can give moments to a compound with one d electron that really has none, as it does the metal SrVO₃, and VO₂, whose ions really pair."], "caution": "The crystal's structure or ground state is in some doubt; see the notes after the results.", "values": {"filled_shells": {"V 3d": {"electrons_per_atom": 3.0, "centre_eV": -3.91, "lower_mark_eV": -5.9, "upper_mark_eV": -0.5}, "O 2p": {"electrons_per_atom": 5.0, "centre_eV": -4.05, "lower_mark_eV": -5.6, "upper_mark_eV": -2.7}}, "shares_within_0.3_eV_of_the_valence_band_top_percent": {"V 3d": 60, "O 2p": 37, "Sr 4d": 1, "the rest": 2}, "shares_within_0.3_eV_of_the_conduction_band_bottom_percent": {"V 3d": 74, "O 2p": 21, "Sr 4d": 4, "the rest": 2}, "shares_of_the_highest_filled_state_percent": {"V 3d": 56, "O 2p": 42, "Sr 4d": 1, "the rest": 1}, "shares_of_the_lowest_empty_state_percent": {"V 3d": 75, "O 2p": 18, "Sr 4d": 6}, "other_spins_edge_below_the_valence_band_top_eV": 2.31, "other_spins_edge_above_the_conduction_band_bottom_eV": 0.66, "top_and_bottom_have_opposite_spins": false}, "structure": {"cell": {"a": 5.842, "b": 4.006, "c": 6.907, "beta": 110.38}, "sites": [["Sr", "2e", 0.0145, 0.25, 0.2623], ["V", "2e", 0.4976, 0.25, 0.8392], ["O", "2e", 0.2082, 0.25, 0.6437], ["O", "2e", 0.5169, 0.25, 0.1178], ["O", "2e", 0.7943, 0.25, 0.8355]], "relaxed_in": "r²SCAN+U (U = 1 eV on V)", "starting_structure": "a calculated one from the Open Quantum Materials Database"}, "ground_state": {"method": "r²SCAN+U", "program": "our DFT code", "energy_above_hull_meV_per_atom": 24, "magnetic_order": "ferromagnetic", "kind_of_order_is_decided_in_this_method": false}, "notes_on_the_results": {"notes": ["The remaining notes are on the crystal's structure and ground state.", "The crystal lies 24 meV per atom above another structure of this formula, one built by analogy with a form of CaVO₃, in space group Cmmm.", "Another structure of this formula, a measured one (COD 1512117) in space group Pm-3m, lies 12 meV per atom below the crystal.", "The magnetic order is undecided, since the lowest states are too close to rank with confidence.", "The gap depends on the order: in r²SCAN+U and on the same k-points, another state, with opposed spins and no net moment, has a gap that is 0.08 eV wider.", "The electrons with a U may settle in several states, and this is the lowest that a search found in this cell."]}, "run_times": {"this_property": ["Our DFT code, r²SCAN+U single point with density of states, 2 runs (10 atoms, 120 k-points, 1,260-point k-mesh for the density of states, spin-polarised): 30 to 31 s each on 16 vCPUs (AMD EPYC).", "Of these, the runs added for the analysis of the shells (methods run: r²SCAN+U) used 8.0 vCPU-minutes.", "Of these, the runs added for the analysis of the band edges (methods run: r²SCAN+U) used 8.3 vCPU-minutes.", "A calculation may also rest on runs that weren't added for it."]}}